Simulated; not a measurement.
{"formula": "Cs4TlBr5", "space_group": "I4", "property": "Bader charges", "method": {"name": "r²SCAN+rVV10, with Bader's analysis of the density", "program": "our DFT code", "known_error": "In our tests on over 100 crystals, our DFT code's and VASP's mean charges of an element differed by 0.01 e in the median, and by about 0.3 e at most, in perchlorates, where our DFT code's match a calculation with all the electrons."}, "notes": ["A Bader charge is not an oxidation state: in a salt it's usually smaller, and in an alloy it also counts how the atoms share the space.", "Our own script averages the atoms' charges, and gives any maximum of the density on a bond between two like atoms of a non-metal or metalloid to those atoms.", "The values leave out spin–orbit coupling.", "The remaining notes are on the crystal's structure and ground state.", "Without spin–orbit coupling, the gap in r²SCAN+rVV10 of a halide of Tl or Pb is typically about 10% too narrow.", "With spin–orbit coupling a gap in r²SCAN+rVV10 is usually too narrow, so it needn't be nearer the real one than the gap without."], "values": {"mean_charges_e": {"Cs": 0.83, "Tl": 0.67, "Br": -0.8}, "mean_basin_volumes_Å3": {"Cs": 40.5, "Tl": 36.4, "Br": 46.6}}, "structure": {"cell": {"a": 11.192, "c": 7.144}, "sites": [["Cs", "8c", 0.0954, 0.299, 0], ["Tl", "2a", 0, 0, 0.5017], ["Br", "2a", 0, 0, 0.0569], ["Br", "8c", 0.0954, 0.2854, 0.5001]], "relaxed_in": "r²SCAN+rVV10", "starting_structure": "a calculated one from the Alexandria database"}, "ground_state": {"method": "r²SCAN+rVV10", "program": "our DFT code", "energy_above_hull_meV_per_atom": 48, "magnetic_order": "none"}, "notes_on_the_results": {"notes": ["The basins leave out 3% of the cell, where the density is under 0.001 electrons per bohr³."]}, "run_times": {"this_property": ["Our DFT code, r²SCAN+rVV10 single point with Bader charges (10 atoms, 96 k-points): 48 s on 4 vCPUs (Intel Xeon)."]}}